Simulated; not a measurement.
{"formula": "C16H12Cl2O2S", "space_group": "P-1", "property": "effective masses", "method": {"name": "r²SCAN+rVV10 without spin–orbit coupling or phonons, as the bare bands' conductivity masses, averaged over each edge's carriers at 300 K", "program": "The DFT code and BoltzTraP2 26.3.1"}, "notes": ["A carrier's mass is the harmonic mean over directions.", "The distance to the next band is the least at one k-point, among the states within 0.1 eV of the edge.", "A density-of-states mass gives the effective density of states at 300 K, and can lie under the conductivity mass where a band isn't parabolic.", "Coordinates of k are in the reciprocal axes of the conventional cell.", "The remaining notes are on the crystal's structure and ground state.", "In a crystal of molecules, the gap in r²SCAN+rVV10 was typically 35 to 45% narrower than by G₀W₀ in our tests."], "values": {"electron_mass_mₑ": 11, "electron_masses_by_direction_mₑ": {"at 17° from the normal to the ab plane": 5.6, "at 19° from [1−10]": 14, "at 9° from [110]": 34}, "electron_density_of_states_mass_mₑ": 8.1, "effective_density_of_conduction_states_at_300_K_per_cm3": 5.8e+20, "conduction_bottom_at": "near k = (0.2, −0.25, 0.08)", "distance_to_the_next_conduction_band_eV": 0.01, "hole_mass_mₑ": 21, "hole_masses_by_direction_mₑ": {"at 20° from [1−10]": 13, "at 21° from [110]": 22, "at 7° from c": 46}, "hole_density_of_states_mass_mₑ": 11, "effective_density_of_valence_states_at_300_K_per_cm3": 9.1e+20, "valence_top_at": "near k = (0.37, 0.41, 0.42)", "distance_to_the_next_valence_band_eV": 0.01}, "structure": {"cell": {"a": 7.31, "b": 9.727, "c": 11.025, "alpha": 71.9, "beta": 86.11, "gamma": 69.44}, "sites": [["C", "2i", 0.0103, 0.4606, 0.3263], ["C", "2i", 0.0133, 0.6574, 0.8455], ["C", "2i", 0.0249, 0.2132, 0.1133], ["C", "2i", 0.0389, 0.3271, 0.2785], ["C", "2i", 0.1134, 0.0631, 0.1909], ["C", "2i", 0.127, 0.1764, 0.355], ["C", "2i", 0.1641, 0.0456, 0.3164], ["C", "2i", 0.2493, 0.9177, 0.4284], ["C", "2i", 0.2611, 0.9775, 0.5243], ["C", "2i", 0.2881, 1.0026, 0.7374], ["C", "2i", 0.3346, 0.9107, 0.6557], ["C", "2i", 0.3601, 0.9412, 0.8629], ["C", "2i", 0.4517, 0.7549, 0.7045], ["C", "2i", 0.4584, 0.3127, 0.6219], ["C", "2i", 0.4794, 0.3085, 0.1692], ["C", "2i", 0.4755, 0.7862, 0.9082], ["H", "2i", 0.0357, 0.5622, 0.5753], ["H", "2i", 0.0855, 0.5434, 0.9108], ["H", "2i", 0.0966, 0.4343, 0.7341], ["H", "2i", 0.1459, 0.4846, 0.3253], ["H", "2i", 0.1366, 0.9652, 0.1574], ["H", "2i", 0.1898, 0.1212, 0.703], ["H", "2i", 0.3233, 1.012, 0.9261], ["H", "2i", 0.3588, 0.3081, 0.5551], ["H", "2i", 0.3893, 0.4292, 0.1319], ["H", "2i", 0.4113, 0.4274, 0.6331], ["H", "2i", 0.4687, 0.2248, 0.7135], ["H", "2i", 0.492, 0.6813, 0.6436], ["O", "2i", 0.1728, 0.717, 0.3448], ["O", "2i", 0.1887, 0.1356, 0.4797], ["S", "2i", 0.3013, 0.7222, 0.4417], ["Cl", "2i", 0.0472, 0.7559, 0.0434], ["Cl", "2i", 0.438, 0.2913, 0.9339]], "relaxed_in": "r²SCAN+rVV10", "starting_structure": "a measured one from the Crystallography Open Database"}, "ground_state": {"method": "r²SCAN+rVV10", "program": "dft", "energy_above_hull_meV_per_atom": 238, "magnetic_order": "none"}, "notes_on_the_results": {"notes": ["The remaining notes are on the crystal's structure and ground state.", "Its volume ends 6% smaller than in the measured structure from which it began. The calculation leaves out thermal and zero-point expansion."], "on_the_method": {"known_error": "We have no test on crystals of molecules or on bands as narrow as its electrons' and holes', whose masses depend strongly on the functional, and whose real carriers often hop as small polarons."}}, "run_times": {"this_property": ["r²SCAN+rVV10 single point with band energies, 6 runs (66 atoms, 18 k-points): from 6 s (bands at 2 k-points) to 1.8 min (bands at 320 k-points) on 16 vCPUs, summing to 4.7 min.", "BoltzTraP2, band interpolation and Boltzmann transport (66 atoms, 6 bands, 294 irreducible k-points): 3 s on 4 vCPUs (AMD EPYC).", "Together these used 75 vCPU-minutes."]}}